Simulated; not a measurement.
{"formula": "BaZr4S8", "space_group": "R-3m", "property": "electric field gradients and quadrupole couplings", "method": {"name": "r²SCAN+rVV10", "program": "dft", "known_error": "In our tests on 74 crystals, 83 quadrupole couplings of various elements lay typically 10% from the measured ones, and within 25% four times in five, though small ones can be far off."}, "notes": ["The gradients are for atoms at rest. Vzz is the tensor's principal value of largest size. A coupling is the size of eQVzz/h, for the isotope's tabulated quadrupole moment Q (Stone, IAEA, INDC(NDS)-0833, 2021). A site's number counts its element's sites in the structure's order."], "caution": "Some of these results are doubtful; see the notes after them.", "values": {"sites": {"Ba": {"Vzz_1e21_V_per_m2": -9.36, "asymmetry": 0.0, "isotope": "137Ba", "quadrupole_coupling_size_MHz": 53.4, "highest_NQR_line_MHz": 26.7}, "Zr1": {"Vzz_1e21_V_per_m2": -2.49, "asymmetry": 0.0, "isotope": "91Zr", "quadrupole_coupling_size_MHz": 10.6, "highest_NQR_line_MHz": 3.17}, "Zr2": {"Vzz_1e21_V_per_m2": -2.51, "asymmetry": 0.14, "isotope": "91Zr", "quadrupole_coupling_size_MHz": 10.7, "highest_NQR_line_MHz": 3.2}, "S1": {"Vzz_1e21_V_per_m2": -0.04, "asymmetry": 0.0, "Vzz_axis": "along c", "isotope": "33S", "quadrupole_coupling_size_MHz": 0.074, "highest_NQR_line_MHz": 0.037}, "S2": {"Vzz_1e21_V_per_m2": -0.37, "asymmetry": 0.49, "Vzz_axis": "at 64° to its shortest bond (to Zr)", "isotope": "33S", "quadrupole_coupling_size_MHz": 0.62, "highest_NQR_line_MHz": 0.322}}}, "structure": {"cell": {"a": 7.285, "c": 22.595}, "sites": [["Ba", "3a", 0, 0, 0], ["Zr", "3b", 0, 0, 0.5], ["Zr", "9d", 0.5, 0, 0.5], ["S", "6c", 0, 0, 0.232], ["S", "18h", 0.1652, 0.8348, 0.5667]], "relaxed_in": "r²SCAN+rVV10", "starting_structure": "a calculated one from the Alexandria database"}, "ground_state": {"method": "r²SCAN+rVV10", "program": "dft", "energy_above_hull_meV_per_atom": 22, "magnetic_order": "none"}, "notes_on_the_results": {"notes": ["At S1, a coarser mesh of k-points changes the gradient by 78%.", "By Löwdin's projections, S1's p orbital along the axis of Vzz holds 1.58 electrons, and the two across it 1.54 each on average; S2's p orbital along the axis of Vzz holds 1.58 electrons, and the two across it 1.55 each on average. These counts move charge from anions to cations, so they compare only between sites with like neighbours, and to about 0.03 electron. In our tests an imbalance of under 0.2 electron followed the gradient poorly.", "At Ba, Zr1 and Zr2, a coarser mesh of k-points may change the gradient by up to a quarter, or by 0.04 × 10²¹ V/m² where it is small."]}, "run_times": {"this_property": ["r²SCAN+rVV10 single point with electric field gradients, 2 runs (13 atoms): 10 s (320 k-points) and 12 s (675 k-points) on 16 vCPUs (AMD EPYC).", "r²SCAN+rVV10 single point (13 atoms, 320 k-points): 12 s on 16 vCPUs (AMD EPYC).", "Together these used 9.1 vCPU-minutes."]}}